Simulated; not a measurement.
{"formula": "Sr2NdTaO6", "space_group": "P2_1/c", "property": "point defect", "of": {"defect": "O vacancy", "site": ["O", "4e", 0.1772, 0.0352, 0.2722]}, "method": {"name": "r²SCAN supercell at one k-point, searched from several starting structures in PBEsol, corrected for its size, and set against HSE06's band edges", "program": "VASP 6.6.1, with our DFT code for the band edges and the permittivity, and pydefect 0.10.1 for the correction", "known_error": "Seven anion vacancies' levels were 0.6 eV from measured ones on average; formation energies were 0.5 eV off for Schottky and Frenkel pairs, nearly all in halides, and a like calculation of neutral oxygen vacancies was 0.8 eV off."}, "notes": ["In such a compound of Ta, HSE06's gap may be too wide as well as too narrow, and the levels' depths err with it. The edges' error also passes into the formation energies of charged states, and of those with a shallow or localised carrier.", "The remaining notes are on the crystal's structure and ground state.", "Nd is calculated as trivalent, with its 4f electrons held in the core, so their moment and levels are left out. Its PAW file is pslibrary's, regenerated with an added f projector that was set by agreement with VASP.", "The gap in r²SCAN is usually too narrow, but the 4f levels that are left out, above all Pr's and Tb's, can really lie inside a wide gap, and make the real one narrower still.", "The ground state's values with spin–orbit coupling are our DFT code's without it, plus the changes that VASP finds in r²SCAN, since our DFT code can't add it with our PAW files that hold 4f electrons in the core."], "caution": "Some of these results are doubtful; see the notes after them.", "structure": {"cell": {"a": 5.871, "b": 6.015, "c": 10.203, "beta": 124.82}, "sites": [["Sr", "4e", 0.2604, 0.0443, 0.7487], ["Nd", "2a", 0, 0, 0], ["Ta", "2d", 0.5, 0, 0.5], ["O", "4e", 0.1772, 0.0352, 0.2722], ["O", "4e", 0.2735, 0.6863, 0.0469], ["O", "4e", 0.3732, 0.2729, 0.555]], "relaxed_in": "r²SCAN", "starting_structure": "a measured one from the Crystallography Open Database"}, "values": {"host_band_gap_eV": 5.27, "stable_charges": [2, 1, 0], "further_charges_may_be_stable": true, "transition_levels": [{"charges": "+2/+1", "above_valence_band_eV": 3.52, "below_conduction_band_eV": 1.75}, {"charges": "+1/0", "above_valence_band_eV": 4.41, "below_conduction_band_eV": 0.86}], "formation_energy_with_fermi_level_at_valence_band_top_eV": {"+2": -6.14, "+1": -2.63, "0": 1.78}, "formation_energy_with_fermi_level_in_mid_gap_eV": -0.87, "growth_for_these_energies": {"favours_the_defect": "most", "chemical_potentials_from_elements_at_0_K_eV": {"O": -5.1}, "in_equilibrium_with": ["elemental Ta", "solid Nd₂O₃ from the Materials Project", "solid SrO from the Materials Project"]}, "opposite_growth": {"chemical_potentials_from_elements_at_0_K_eV": {"O": -1.1}, "in_equilibrium_with": ["O₂ gas at 1000 K and 1 bar"], "adds_to_formation_energy_eV": 4.0}, "unpaired_electrons": {"+2": 0, "+1": 1, "0": 0}, "capture_of_a_carrier": {"charge_before": 1, "captures": "hole", "zero_phonon_line_eV": 3.52, "relaxation_energy_eV": 1.1, "mean_phonon_energy_meV": 50, "huang_rhys_factor": 22.1, "classical_barrier_to_nonradiative_capture_eV": 1.33, "emission_peak_if_radiative_eV": 2.42, "emission_width_at_300_K_eV": 0.64}}, "ground_state": {"method": "r²SCAN", "program": "our DFT code", "energy_above_hull_meV_per_atom": 0, "magnetic_order_without_4f_moments": "none"}, "notes_on_the_results": {"notes": ["Charges from +2 to 0 were calculated, in a supercell of 80 atoms whose images lie 11.7 Å apart. There, at one mean-value k-point, away from Γ, VASP relaxed eight defect structures with PBEsol, and then, with r²SCAN, the best at each charge that the defect held. A relaxation stops, often at its first step in the second functional, once it is predicted to gain under 4 meV more in the first or 8 meV in the second, and that gain is counted. One that runs out of steps may have up to 50 meV left. The size correction (after Kumagai and Oba) uses a static permittivity of 27 to 36 by axis. Of three sites it is on the one that is lowest at a charge of +2, by 0.02 and 0.13 eV in PBEsol. Its other charges were started only there, and on another site its levels may differ.", "Aligned by the mean electrostatic potential, HSE06's valence-band top lies 0.75 eV below r²SCAN's, and its conduction-band bottom 0.28 eV above r²SCAN's, whose gap is 4.25 eV with the supercell's settings. These values leave out spin–orbit coupling, which narrows the ground state's gap by 0.06 eV. The 4f electrons of Nd are held in the core, so any band edge, level or trapping that they would bring is left out. Unless it is said below, a deep level stays put while those edges move, so its depth changes by that edge's shift.", "At a charge of +2, its nearest Ta (at first 2.00 Å away) moves about 0.25 Å outwards, and its nearest Nd (at first 2.35 Å away) moves about 0.2 Å outwards. At a charge of +1, with one unpaired electron and 52% of the atoms' spin on one Ta, one Nd and one Sr, its nearest Ta (at first 2.00 Å away) moves about 0.1 Å outwards, and its nearest Nd (at first 2.35 Å away) moves about 0.05 Å outwards. At a charge of 0, its nearest Ta (at first 2.00 Å away) moves by under 0.05 Å on average, and its nearest Nd (at first 2.35 Å away) moves by under 0.05 Å on average.", "At a charge of +1 the defect can capture a hole from the valence-band top, which frees 3.52 eV. The atoms then move, by 3.4 amu^½ Å in mass-weighted distance, and give 1.10 eV to phonons, so the emission peaks at 2.42 eV. Of that relaxation, 0.37 eV is the correction for the cell's size, mostly for the ions' polarisation beyond it. The motion and its forces are only those within the cell. By the forces that set off that motion, the phonons' mean energy is 50 meV, and so the Huang–Rhys factor is 22. That makes the band 0.55 eV wide at half its height in the cold, and 0.64 eV at 300 K. The two states' parabolas cross 1.3 eV up, which is the classical barrier to capture without light. Any error in HSE06's gap passes into these energies. Stiff modes rule the phonons' mean energy, so the Huang–Rhys factor is a lower bound. The hole is taken from its band's edge, though by this method it first traps itself in this crystal, by 0.74 eV, which would lower the zero-phonon line by as much. In our tests in GaN, this method's emission peaks were 0.15 to 0.9 eV too low.", "No run was made at a negative charge, since the search stops where PBEsol shows no level of the defect's own for more electrons, so such a state isn't ruled out.", "O₂ is taken as no richer than at 1000 K and 1 bar, and all else is at 0 K. With the Fermi level less than 3.07 eV above the valence-band top its energy is below zero, so it would form until it had pushed the Fermi level back."]}, "run_times": {"this_property": ["Our DFT code, r²SCAN single point (20 atoms, 36 k-points): 9 s on 4 vCPUs (Intel Xeon 6975P-C).", "Our DFT code, HSE06 single point with band energies (20 atoms, 24 k-points, bands at 4 k-points): 97 s on 16 vCPUs (AMD EPYC).", "Our DFT code, r²SCAN single point with band energies (20 atoms, 64 k-points, bands at 4 k-points): 29 s on 4 vCPUs (AMD EPYC).", "Our DFT code, r²SCAN DFPT Γ-point phonons, permittivity and Born charges with their ground state (20 atoms, 36 k-points, 144-point k-mesh for the field's response in a reduced basis): 9.6 min on 16 vCPUs (AMD EPYC).", "pydefect, finite-size charge corrections, 10 runs: 2 to 3 s each on 4 vCPUs, summing to 25 s.", "Its runs, timed or not, include those on the perfect crystal, and any on an element, but not those behind its hull of competing phases."]}}